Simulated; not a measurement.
{"formula": "Ti3Te4", "space_group": "C2/m", "property": "electric field gradients and quadrupole couplings", "method": {"name": "r²SCAN+rVV10", "program": "dft", "known_error": "In our tests on 74 crystals, none a known magnet or with a U, 83 quadrupole couplings lay typically 10% from the measured ones, but small ones can be far off, and in four salts with nearly degenerate d orbitals Fe's Mössbauer splittings were mostly 1.6 to 3 times too large."}, "notes": ["The gradients are for atoms at rest. Vzz is the tensor's principal value of largest size. A coupling is the size of eQVzz/h, for the isotope's tabulated quadrupole moment Q (Stone, IAEA, INDC(NDS)-0833, 2021). A site's number counts its element's sites in the structure's order.", "Spin–orbit coupling is left out, which can move the gradients at and beside Te. In our tests it moved some heavy elements' by next to nothing, and Bi's in Bi₂Se₃ by over half.", "The gradients are those of the magnetic state, whose order, uneven filling of the orbitals or slight distortion can give a site a gradient or an asymmetry that the structure's symmetry forbids. Where it makes a site's atoms differ, the largest is given. An NQR line leaves out the hyperfine field of that order, which would split it.", "The remaining notes are on the crystal's structure and ground state.", "r²SCAN+rVV10 can give a metal moments that are too large, or that the real one lacks, and can choose the wrong order."], "caution": "Some of these results are doubtful; see the notes after them.", "structure": {"cell": {"a": 14.508, "b": 3.856, "c": 6.979, "beta": 117.91}, "sites": [["Ti", "2a", 0, 0, 0], ["Ti", "4i", 0.2506, 0, 0.2981], ["Te", "4i", 0.1092, 0, 0.4517], ["Te", "4i", 0.3634, 0, 0.0308]], "relaxed_in": "r²SCAN+rVV10", "starting_structure": "a calculated one from the Materials Project"}, "values": {"sites": {"Ti1": {"Vzz_1e21_V_per_m2": -4.74, "asymmetry": 0.03, "Vzz_axis": "at 17° to its shortest bond (to Te)", "isotope": "49Ti", "quadrupole_coupling_size_MHz": 28.3, "highest_NQR_line_MHz": 6.06}, "Ti2": {"Vzz_1e21_V_per_m2": -2.79, "asymmetry": 0.35, "Vzz_axis": "at 38° to its shortest bond (to Te)", "isotope": "49Ti", "quadrupole_coupling_size_MHz": 16.7, "highest_NQR_line_MHz": 3.53}, "Te1": {"Vzz_1e21_V_per_m2": 1.16, "asymmetry": 0.48}, "Te2": {"Vzz_1e21_V_per_m2": -5.79, "asymmetry": 0.34}}}, "ground_state": {"method": "r²SCAN+rVV10", "program": "dft", "energy_above_hull_meV_per_atom": 0, "magnetic_order": "ferrimagnetic"}, "notes_on_the_results": {"notes": ["At Te1 and Te2, a coarser mesh of k-points may change the gradient by up to a quarter, or by 0.04 × 10²¹ V/m² where it is small.", "The remaining notes are on the crystal's structure and ground state.", "Spin–orbit coupling takes the ground state's density of states at the Fermi level from 0.54 to 0.69 per eV per atom."]}, "run_times": {"this_property": ["r²SCAN+rVV10 single point with electric field gradients, 2 runs (7 atoms, spin-polarised): 84 s (2,304 k-points) and 2.2 min (1,080 k-points) on 16 vCPUs (AMD EPYC)."]}}